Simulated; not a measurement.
{"formula": "C14H28N2O4", "space_group": "P-1", "property": "electric field gradients and quadrupole couplings", "method": {"name": "r²SCAN+rVV10", "program": "dft", "known_error": "In our tests on 74 crystals, 83 quadrupole couplings of various elements lay typically 10% from the measured ones, and within 25% four times in five, though small ones can be far off."}, "notes": ["The gradients are for atoms at rest. Vzz is the tensor's principal value of largest size. A coupling is the size of eQVzz/h, for the isotope's tabulated quadrupole moment Q (Stone, IAEA, INDC(NDS)-0833, 2021). A site's number counts its element's sites in the structure's order.", "Our tests had no ²H, and no ¹⁴N in a molecule. Where water or a CH₃, NH₃ or NH₄ group turns, a measured coupling is an average, and can be far smaller.", "The remaining notes are on the crystal's structure and ground state.", "In a crystal of molecules, the gap in r²SCAN+rVV10 was typically 35 to 45% narrower than by G₀W₀ in our tests."], "caution": "Some of these results are doubtful; see the notes after them.", "values": {"sites": {"C1": {"Vzz_1e21_V_per_m2": 3.03, "asymmetry": 0.38}, "C2": {"Vzz_1e21_V_per_m2": 3.61, "asymmetry": 0.37}, "C3": {"Vzz_1e21_V_per_m2": 3.63, "asymmetry": 0.27}, "C4": {"Vzz_1e21_V_per_m2": -0.41, "asymmetry": 0.91}, "C5": {"Vzz_1e21_V_per_m2": 3.48, "asymmetry": 0.14}, "C6": {"Vzz_1e21_V_per_m2": 0.66, "asymmetry": 0.62}, "C7": {"Vzz_1e21_V_per_m2": -0.61, "asymmetry": 0.87}, "H1": {"Vzz_1e21_V_per_m2": 2.7, "asymmetry": 0.02, "isotope": "2H", "quadrupole_coupling_size_MHz": 0.187, "highest_NQR_line_MHz": 0.141}, "H2": {"Vzz_1e21_V_per_m2": 2.72, "asymmetry": 0.07, "isotope": "2H", "quadrupole_coupling_size_MHz": 0.188, "highest_NQR_line_MHz": 0.144}, "H3": {"Vzz_1e21_V_per_m2": 2.74, "asymmetry": 0.02, "isotope": "2H", "quadrupole_coupling_size_MHz": 0.189, "highest_NQR_line_MHz": 0.143}, "H4": {"Vzz_1e21_V_per_m2": 2.71, "asymmetry": 0.07, "isotope": "2H", "quadrupole_coupling_size_MHz": 0.187, "highest_NQR_line_MHz": 0.144}, "H5": {"Vzz_1e21_V_per_m2": 2.77, "asymmetry": 0.07, "isotope": "2H", "quadrupole_coupling_size_MHz": 0.191, "highest_NQR_line_MHz": 0.147}, "H6": {"Vzz_1e21_V_per_m2": 2.81, "asymmetry": 0.02, "isotope": "2H", "quadrupole_coupling_size_MHz": 0.194, "highest_NQR_line_MHz": 0.147}, "H7": {"Vzz_1e21_V_per_m2": 2.75, "asymmetry": 0.02, "isotope": "2H", "quadrupole_coupling_size_MHz": 0.19, "highest_NQR_line_MHz": 0.144}, "H8": {"Vzz_1e21_V_per_m2": 1.99, "asymmetry": 0.07, "isotope": "2H", "quadrupole_coupling_size_MHz": 0.138, "highest_NQR_line_MHz": 0.106}, "H9": {"Vzz_1e21_V_per_m2": 2.82, "asymmetry": 0.03, "isotope": "2H", "quadrupole_coupling_size_MHz": 0.195, "highest_NQR_line_MHz": 0.147}, "H10": {"Vzz_1e21_V_per_m2": 2.26, "asymmetry": 0.02, "isotope": "2H", "quadrupole_coupling_size_MHz": 0.156, "highest_NQR_line_MHz": 0.118}, "H11": {"Vzz_1e21_V_per_m2": 2.69, "asymmetry": 0.03, "isotope": "2H", "quadrupole_coupling_size_MHz": 0.186, "highest_NQR_line_MHz": 0.141}, "H12": {"Vzz_1e21_V_per_m2": 2.66, "asymmetry": 0.03, "isotope": "2H", "quadrupole_coupling_size_MHz": 0.184, "highest_NQR_line_MHz": 0.139}, "H13": {"Vzz_1e21_V_per_m2": 2.81, "asymmetry": 0.03, "isotope": "2H", "quadrupole_coupling_size_MHz": 0.194, "highest_NQR_line_MHz": 0.147}, "H14": {"Vzz_1e21_V_per_m2": 2.78, "asymmetry": 0.02, "isotope": "2H", "quadrupole_coupling_size_MHz": 0.192, "highest_NQR_line_MHz": 0.145}, "O1": {"Vzz_1e21_V_per_m2": -13.3, "asymmetry": 0.42, "isotope": "17O", "quadrupole_coupling_size_MHz": 8.23, "highest_NQR_line_MHz": 2.39}, "O2": {"Vzz_1e21_V_per_m2": -11.4, "asymmetry": 0.75, "isotope": "17O", "quadrupole_coupling_size_MHz": 7.07, "highest_NQR_line_MHz": 1.95}, "N": {"Vzz_1e21_V_per_m2": 2.68, "asymmetry": 0.45, "Vzz_axis": "towards a neighbouring C", "isotope": "14N", "quadrupole_coupling_size_MHz": 1.33, "highest_NQR_line_MHz": 1.14}}}, "structure": {"cell": {"a": 5.483, "b": 7.196, "c": 10.321, "alpha": 94.74, "beta": 100.52, "gamma": 105.95}, "sites": [["C", "2i", 0.0548, 0.2361, 0.1013], ["C", "2i", 0.0657, 0.9317, 0.9813], ["C", "2i", 0.0806, 0.6222, 0.86], ["C", "2i", 0.2283, 0.8567, 0.5844], ["C", "2i", 0.2818, 0.1771, 0.7228], ["C", "2i", 0.3441, 0.6909, 0.5591], ["C", "2i", 0.3992, 0.0133, 0.6979], ["H", "2i", 0.0361, 0.7977, 0.607], ["H", "2i", 0.0973, 0.1253, 0.7533], ["H", "2i", 0.1968, 0.9242, 0.4939], ["H", "2i", 0.2459, 0.246, 0.6338], ["H", "2i", 0.2616, 0.2723, 0.1429], ["H", "2i", 0.2734, 0.9686, 0.0219], ["H", "2i", 0.2301, 0.5893, 0.4705], ["H", "2i", 0.3592, 0.6118, 0.1978], ["H", "2i", 0.3519, 0.6104, 0.6443], ["H", "2i", 0.3852, 0.4475, 0.8474], ["H", "2i", 0.4092, 0.9254, 0.3246], ["H", "2i", 0.4296, 0.9459, 0.7885], ["H", "2i", 0.4574, 0.2524, 0.4552], ["H", "2i", 0.4954, 0.7166, 0.0812], ["O", "2i", 0.0535, 0.5323, 0.2161], ["O", "2i", 0.3239, 0.6628, 0.9043], ["N", "2i", 0.4602, 0.3315, 0.8284]], "relaxed_in": "r²SCAN+rVV10", "starting_structure": "a measured one from the Crystallography Open Database"}, "ground_state": {"method": "r²SCAN+rVV10", "program": "dft", "energy_above_hull_meV_per_atom": 91, "magnetic_order": "none"}, "notes_on_the_results": {"notes": ["By Löwdin's projections, N's p orbital along the axis of Vzz holds 1.26 electrons, and the two across it 1.42 each on average. These counts move charge from anions to cations, so they compare only between sites with like neighbours, and to about 0.03 electron. In our tests an imbalance of under 0.2 electron followed the gradient poorly.", "Where the asymmetry is near 1, Vzz's sign and axis say little.", "The remaining notes are on the crystal's structure and ground state.", "Its volume ends 8% smaller than in the measured structure from which it began. The calculation leaves out thermal and zero-point expansion."]}, "run_times": {"this_property": ["r²SCAN+rVV10 single point with electric field gradients (48 atoms, 112 k-points): 10 s on 16 vCPUs (AMD EPYC).", "r²SCAN+rVV10 single point (48 atoms, 112 k-points): 15 s on 16 vCPUs (AMD EPYC).", "Together these used 6.7 vCPU-minutes."]}}